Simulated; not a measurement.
{"formula": "AgBiIn4Se8", "space_group": "R3m", "property": "band gap", "method": {"name": "HSE06, without phonons or spin–orbit coupling, but for the values that name the coupling", "program": "dft", "known_error": "In our tests on 80 compounds of Cu or Ag, HSE06 missed the measured gap by 0.35 eV on average, and was usually too narrow."}, "notes": ["HSE06's band edges were sought on its k-mesh, at points where the ground state's bands lie at or near their edges, and where its own levels pointed to a narrower gap. So a place that symmetry doesn't fix is usually taken from those bands, and is only rough.", "The change that spin–orbit coupling makes to the gap is from HSE06 made self-consistent with it.", "Coordinates of k are in the reciprocal axes of the conventional cell.", "The remaining notes are on the crystal's structure and ground state.", "r²SCAN+rVV10 puts Cu's and Ag's filled d levels too high, so such a compound's gap is typically 0.6 to 1.1 eV too narrow, and can close."], "caution": "Some of these results are doubtful; see the notes after them.", "structure": {"cell": {"a": 8.112, "c": 19.965}, "sites": [["Ag", "3a", 0, 0, 0], ["Bi", "3a", 0, 0, 0.3657], ["In", "3a", 0, 0, 0.7483], ["In", "9b", 0.1589, 0.8411, 0.2068], ["Se", "3a", 0, 0, 0.1295], ["Se", "3a", 0, 0, 0.6136], ["Se", "9b", 0.1601, 0.8399, 0.4633], ["Se", "9b", 0.1713, 0.8287, 0.9486]], "relaxed_in": "r²SCAN+rVV10", "starting_structure": "a calculated one from the Alexandria database"}, "values": {"band_gap_eV": 0.18, "gap_type": "indirect", "valence_top_at": "near k = (0.2, 0.25, 1.49)", "conduction_bottom_at": "Γ", "least_direct_gap_eV": 0.65, "least_direct_gap_at": "near k = (0.02, 0.03, 0.02)", "band_gap_with_spin_orbit_eV": 0.14, "least_direct_gap_with_spin_orbit_eV": 0.57}, "ground_state": {"method": "r²SCAN+rVV10", "program": "dft", "energy_above_hull_meV_per_atom": 22, "band_gap_eV": 0.0, "band_gap_with_spin_orbit_eV": 0.0, "magnetic_order": "none"}, "notes_on_the_results": {"notes": ["In so narrow a gap the coupling may have inverted the bands, which this calculation doesn't check."]}, "run_times": {"this_property": ["HSE06 single point with band energies, 11 runs (14 atoms): from 54 s (16 k-points, bands at 5 k-points) to 3.2 min (50 k-points, bands at 19 k-points) on 16 vCPUs (AMD EPYC), summing to 20 min.", "HSE06 single point, 3 runs (14 atoms): from 18 s (16 k-points) to 40 s (50 k-points) on 16 vCPUs (AMD EPYC), summing to 87 s.", "HSE06+SOC single point with band energies, 4 runs (14 atoms, 3×3×3 k-mesh): from 8.6 min (bands at 3 k-points) to 25 min (bands at 14 k-points) on 16 vCPUs (AMD EPYC), summing to 81 min.", "Together these used 27 vCPU-hours."]}}